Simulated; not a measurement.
{"formula": "Cd4ZnS5", "space_group": "R3m", "property": "point defect", "of": {"defect": "Li on Zn's site"}, "method": {"name": "DD-RSH-CAM supercell at one k-point, with the atoms held where r²SCAN left them after a search in PBEsol, and corrected for its size", "program": "VASP 6.6.1, with our DFT code for the band gap and the permittivities, and pydefect 0.10.1 for the correction", "known_error": "Four deep acceptors' levels were 0.4 to 1.2 eV deeper than measured."}, "notes": ["Charges from +1 to −1 were calculated, in a supercell of 70 atoms whose images lie 10.8 Å apart. There, at one mean-value k-point, away from Γ, VASP relaxed ten defect structures with PBEsol, and then, with r²SCAN, the best at each charge that the defect held. A relaxation stops, often at its first step in the second functional, once it is predicted to gain under 4 meV more in the first or 8 meV in the second, and that gain is counted. One that runs out of steps may have up to 50 meV left. The size correction (after Kumagai and Oba) uses a static permittivity of 8.9 to 9.4 by axis.", "This Li has no valence electron left to give once the defect's charge is −1, so at +1 the further holes are on the host's atoms. Only the nearest neighbours are listed, so longer bonds may be left out.", "The remaining notes are on the crystal's structure and ground state.", "The gap in r²SCAN is typically 20 to 30% too narrow, by our tests."], "values": {"host_band_gap_eV": 2.77, "stable_charges": [1, -1], "transition_levels": [{"charges": "+1/-1", "above_valence_band_eV": 0.84, "below_conduction_band_eV": 1.94}]}, "structure": {"cell": {"a": 4.078, "c": 50.371}, "sites": [["Cd", "3a", 0, 0, 0], ["Cd", "3a", 0, 0, 0.1963], ["Cd", "3a", 0, 0, 0.4019], ["Cd", "3a", 0, 0, 0.5981], ["Zn", "3a", 0, 0, 0.7988], ["S", "3a", 0, 0, 0.0503], ["S", "3a", 0, 0, 0.2465], ["S", "3a", 0, 0, 0.4524], ["S", "3a", 0, 0, 0.6484], ["S", "3a", 0, 0, 0.8449]], "relaxed_in": "r²SCAN", "starting_structure": "a calculated one from the Alexandria database"}, "ground_state": {"method": "r²SCAN", "program": "our DFT code", "energy_above_hull_meV_per_atom": 24, "magnetic_order": "none"}, "notes_on_the_results": {"notes": ["VASP then ran DD-RSH-CAM on three of the defect's structures and on the perfect cell, with the atoms held. Those are the states that were stable in r²SCAN or might become so, and the hybrid hasn't tested any other charge. The valence-band top is the perfect cell's highest level, moved by r²SCAN's step from its k-point to the true top, and the gap of 2.8 eV is DD-RSH-CAM's by our DFT code. DD-RSH-CAM's share of exact exchange falls from 100% at short range to 18% at long range, which is the inverse of the crystal's electronic permittivity, and is half way between at 0.4 Å.", "As the Fermi level rises through the gap, the defect's charge goes from +1 to −1. (+1/−1) lies 0.84 eV above the valence-band top and 1.94 eV below the conduction-band bottom. It takes more than one electron at once (negative U), and there the charge 0 lies 0.36 eV higher.", "Counting from the valence-band top, the study from r²SCAN's energies, in HSE06's gap of 2.2 eV, has (+1/0) at 0.16 eV; (0/−1) at 0.36 eV. That puts (+1/0) 2.03 eV and (0/−1) 1.84 eV below HSE06's conduction-band bottom. That study's energy at a charge of 0 isn't plain r²SCAN's, whose self-interaction tends to spread a carrier. The trapped hole's energy is taken from its orbital, as calculated in the same structure without that carrier.", "At a charge of −1, it has 4 S at 2.41 to 2.58 Å, where Zn had 4 S at 2.33 to 2.44 Å. At a charge of +1, it has 4 S at 2.36 to 2.71 Å, where Zn had 4 S at 2.33 to 2.44 Å, and lies 0.5 Å off the site, and one S atom has moved 1.2 Å off its site, and two S have formed a bond of 2.12 Å.", "With self-interaction taken out, the study in r²SCAN traps a hole 0.36 eV from the valence-band top, at a charge of 0. Methods can differ by half an eV or more on such a carrier, even on one structure."]}, "run_times": {"this_property": ["Our DFT code, r²SCAN DFPT permittivity and Born charges with their ground state (10 atoms, 100 k-points, further k-points of its own for the field's response): 34 s on 16 vCPUs (AMD EPYC).", "Our DFT code, RPA@r²SCAN dielectric matrix at one q-point with its ground state (10 atoms, 4 k-points, 1,009 empty bands, 150 eV screening cutoff): 35 s on 16 vCPUs (Intel Xeon).", "Our DFT code, DD-RSH-CAM single point (10 atoms, 49 k-points): 52 s on 16 vCPUs (AMD EPYC).", "Our DFT code, r²SCAN single point (10 atoms, 49 k-points): 5 s on 4 vCPUs (AMD EPYC 9R45).", "Our DFT code, HSE06 single point (10 atoms, 49 k-points): 45 s on 16 vCPUs (AMD EPYC).", "Our DFT code, r²SCAN single point with band energies (10 atoms, 100 k-points, bands at 4 k-points): 14 s on 4 vCPUs (Intel Xeon 6975P-C).", "Our DFT code, r²SCAN DFPT Γ-point phonons, permittivity and Born charges with their ground state (10 atoms, 100 k-points, further k-points of its own for the field's response): 55 s on 16 vCPUs (AMD EPYC).", "pydefect, finite-size charge corrections, 18 runs: 2 to 3 s each on 4 vCPUs, summing to 42 s.", "Its runs, timed or not, include those on the perfect crystal, and the semilocal search for the defect's structures."]}}